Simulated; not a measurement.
{"formula": "TlPt(SO4)2", "space_group": "C2/m", "property": "Bader charges", "method": {"name": "r²SCAN, with Bader's analysis of the density", "program": "our DFT code", "known_error": "In our tests on over 100 crystals, our DFT code's and VASP's mean charges of an element differed by 0.01 e in the median, and by about 0.3 e at most, in perchlorates, where our DFT code's match a calculation with all the electrons."}, "notes": ["Sites are numbered by element in the order of the structure's list, and are given only where an element's atoms differ by 0.05 e or more.", "A Bader charge is not an oxidation state: in a salt it's usually smaller, and in an alloy it also counts how the atoms share the space.", "Our own script averages the atoms' charges, and gives any maximum of the density on a bond between two like atoms of a non-metal or metalloid to those atoms.", "The values leave out spin–orbit coupling.", "The remaining notes are on the crystal's structure and ground state.", "The magnetic orders were compared without spin–orbit coupling, which is strong on Pt, and can change which is lowest.", "r²SCAN can choose the wrong magnetic order, or give one to a crystal that really has none."], "caution": "The crystal's structure or ground state is in some doubt; see the notes after the results.", "values": {"mean_charges_e": {"Tl": 0.9, "Pt": 1.54, "S": 4.03, "O": -1.31}, "charges_of_unlike_sites_e": {"O1": -1.34, "O2": -1.39, "O3": -1.26}, "mean_basin_volumes_Å3": {"Tl": 31.1, "Pt": 14.5, "S": 3.7, "O": 15.0}}, "structure": {"cell": {"a": 8.505, "b": 5.124, "c": 8.303, "beta": 92.19}, "sites": [["Tl", "2a", 0, 0, 0], ["Pt", "2c", 0, 0, 0.5], ["S", "4i", 0.3816, 0, 0.6908], ["O", "4i", 0.2709, 0, 0.5536], ["O", "4i", 0.3189, 0, 0.8506], ["O", "8j", 0.0105, 0.2627, 0.3181]], "relaxed_in": "r²SCAN", "starting_structure": "a calculated one from the Alexandria database"}, "ground_state": {"method": "r²SCAN", "program": "our DFT code", "energy_above_hull_meV_per_atom": 15, "magnetic_order": "antiferromagnetic"}, "notes_on_the_results": {"notes": ["The basins leave out 4% of the cell, where the density is under 0.001 electrons per bohr³.", "The remaining notes are on the crystal's structure and ground state.", "Without a U, the gap in r²SCAN of a compound with moments on an open d shell can be several times too narrow."]}, "run_times": {"this_property": ["Our DFT code, r²SCAN single point with Bader charges (24 atoms, 120 k-points, spin-polarised): 42 s on 16 vCPUs (Intel Xeon)."]}}